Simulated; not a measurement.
{"property": "adsorption energy", "adsorbate": "O3", "adsorbate_name": "ozone", "adsorbate_formula": "O3", "surface": "bare IrO₂(110)", "series": ["Adsorption of oxidants on bare IrO₂(110), changing the oxidant", "Adsorption of O3 on the bare (110) faces of rutile oxides, changing the metal"], "definition": "The energy of the slab with one adsorbate, less those of the relaxed clean slab and the free adsorbate, so that a negative one means binding. It has no zero-point, thermal or spin–orbit term.", "method": "Plane-wave PAW DFT, with a dipole correction and Gaussian smearing of 0.2 eV, extrapolated to none. r²SCAN+rVV10 relaxed the slabs at a cutoff of 570 eV with a shifted 2×2 mesh, and their energies are single points with a Γ-centred 3×3 mesh. rev-vdW-DF2 and vdW-DF2 each relaxed the lowest structure and its references again, with no search of its own (so a looser form may be lower in it) and with the slab scaled to its own lattice, at 510 eV (570 for vdW-DF2). The free adsorbate is in a box, at Γ with 0.01 eV of smearing. The DFT code's cutoffs are the middle of a smooth edge, and its single points have its search for lower electronic states. The slab's runs have no spin.", "slab": "The slab was cut from the bulk crystal, with 3 trilayers. The lowest is held at the bulk's places. Its cell has 72 O and 36 Ir, and one adsorbate on one side, which is 0.83 per nm².", "search": "The learned potential PET-MAD with D3 and another learned potential proposed poses from 208 starts and 24 further moves. DFT took a few steps in 8 trials, and went on to relax 3. The search was for the whole molecule, and didn't look for its reactions, whose products may lie much lower. Starts were put in contact, so a barrier may lie between the gas and a structure here.", "known_errors": "Against 5 measured energies of small molecules on RuO₂, IrO₂ and TiN, r²SCAN+rVV10 failed our check. It missed them by 0.47 eV on average (41% of their mean), mostly binding too strongly. The other methods' errors in the energies were 31% in rev-vdW-DF2, 17% in vdW-DF2 and 36% in RPBE. Against the RPA on its own structures, on Cu, Ru, Mo and TiN, r²SCAN+rVV10 bound molecules more strongly by 0.42 eV on average (44%, in 38 cases), and atoms and radicals by 0.45 eV (12%, in 17). rev-vdW-DF2 did so by 21% and 13%. In 70 random cases, two searches that were at least as thorough as this one differed by over 0.05 eV in five (by up to 1.2 eV, or about 50%), and in a sixth only one of them found a minimum with the molecule whole. So a lower structure is missed in a few per cent or more. In 25 cases, 1.3 to 2 times the area moved the energy by 0.02 eV on average (1%), and 0.19 at most. On ten metallic faces two more held layers moved CO's and O's energies by 0.06 eV on average (2%), and by 0.13 at most.", "notes": ["This thin slab shears by about 0.2 Å across its rows, which a thick one may not."], "adsorption_energy_eV": {"r²SCAN+rVV10": -3.89, "rev-vdW-DF2": -3.58, "vdW-DF2": -3.18}, "agreement": "The 3 functionals agree on the sign. They span 0.71 eV, or 18% of r²SCAN+rVV10's value.", "log10_of_the_desorption_rate_per_s": {"about": "Only an estimate, which takes the binding energy for the barrier. Its prefactor of 1e16 per second is assumed, and could be off by two or three powers of ten. Each 0.1 eV of error in the energy is about another, and r²SCAN+rVV10 mostly binds too strongly, so the true rate is probably higher, and may lie outside the range. A reaction may come first.", "150 °C": {"r²SCAN+rVV10": -30, "range_over_the_functionals": [-30, -22]}, "300 °C": {"r²SCAN+rVV10": -18, "range_over_the_functionals": [-18, -12]}}, "in_r²SCAN+rVV10": {"geometry": {"about": "A bond here is a distance within 0.4 Å of the sum of two covalent radii, or 0.3 Å with H.", "binding": "2 of its O are each bonded to 1 Ir of the surface.", "bonds_to_the_surface": {"adsorbate O (which had bonds to 1 O) to surface Ir (which had 5 O among its neighbours)": {"ang": [1.93, 1.93], "bond_index_ICOBI": [0.61, 0.61]}}, "height_of_its_lowest_O_over_the_outermost_O_ang": 0.71, "its_most_changed_bonds_free_and_adsorbed_ang": {"O–O": [[1.257, 1.417], [1.257, 1.416]]}, "largest_move_in_the_slab_but_for_H_ang": {"O": 0.19}, "shortest_distance_to_its_periodic_images_ang": 9.42}, "parts_of_the_energy_eV": {"straining_the_slab": 0.5, "straining_the_adsorbate": 1.1, "joining_the_two_in_those_shapes": -5.49}, "rVV10's_term_within_the_whole_eV": -0.28, "bader_charges_e": {"net_on_the_adsorbate's_atoms": -0.67, "at_its_closest_bonds_before_and_after": {"adsorbate O (which had bonds to 1 O)": [-0.12, -0.36], "surface Ir (which had 5 O among its neighbours)": [1.64, 1.86]}}, "dipole_of_the_free_adsorbate_debye": 0.65, "work_function_clean_and_covered_eV": [6.08, 6.49], "d_band_centre_of_the_clean_site_from_the_fermi_level_eV": {"Ir": -1.92}, "vibrations": {"about": "Harmonic and unscaled. The slab is fixed. Modes against the surface are rough, and those under 100 cm⁻¹ aren't listed.", "free_per_cm": [1244, 1152, 749], "adsorbed_per_cm": [856, 610, 582, 424, 412, 238, 229, 200, 102], "change_of_zero_point_energy_on_adsorption_eV": 0.03}, "other_relaxed_structures": [{"binding": "It is split into O (bonded to the surface's Ir) and O2 (with no bond to the surface). Within the adsorbate 1 O–O bond opened.", "energy_from_the_same_zero_eV": -2.32}], "structure": {"about": "In Å, from the slab's nearest atom, with z along the outward normal.", "cell_ang": [[11.395, 0.0, 0.0], [-4.374, 10.522, 0.0], [0.0, 0.0, 26.0]], "adsorbate": ["O -0.29 0.07 1.90", "O -1.57 0.40 2.41", "O -2.37 1.45 1.90"], "nearest_atoms_of_the_slab": ["Ir 0.00 0.00 0.00", "Ir -2.54 1.70 0.00", "O -1.96 -0.18 -0.16", "O -0.59 1.88 -0.09", "O -4.56 1.58 0.03", "O 0.66 -1.90 0.03", "O 2.01 0.12 0.10", "O -3.21 3.60 0.10", "O -4.34 -0.93 1.18", "O -1.73 -2.67 1.18", "O 1.82 2.65 1.19", "O -0.80 4.39 1.19", "Ir -3.04 -1.81 0.02", "O 0.12 0.03 -1.96", "O -2.56 1.82 -1.96"]}}, "as_the_other_functionals_relaxed_it": {"rev-vdW-DF2": {"lattice_longer_by_percent": 0.6, "bond_from_its_O_to_Ir_ang": 1.93}, "vdW-DF2": {"lattice_longer_by_percent": 3.3, "bond_from_its_O_to_Ir_ang": 1.97}}, "orbital_levels_from_the_vacuum_eV": {"about": "An empty level within 1.2 eV of the vacuum is left out.", "r²SCAN+rVV10": {"free_adsorbate": {"highest_filled": -8.2, "lowest_empty": -6.0}}}, "runs_below": "They are those on the slab with its adsorbate, and any that ran out of memory. The references' had like inputs, and are left out with their warnings. The first steps were stopped after six on purpose, which the DFT code can call a failure.", "run_times": ["relaxations with a learned potential, and not DFT (111 atoms): 14 s on one shared H100.", "search for poses with the learned potential PET-MAD-S 1.6.0 and D3 (111 atoms): 438 s on 16 vCPUs (Intel Xeon).", "r²SCAN+rVV10 first steps from several poses in the DFT code, 2 runs (111 atoms): 842 to 1,093 s each on 8 vCPUs (AMD EPYC, Intel Xeon).", "r²SCAN+rVV10 relaxation, 3 runs (111 atoms): 164 to 487 s each on 8 vCPUs (AMD EPYC, Intel Xeon).", "r²SCAN+rVV10 forces at displaced structures, for vibrations, in the DFT code (111 atoms): 1,999 s on 8 vCPUs (Intel Xeon).", "run in the DFT code that needed more memory, 2 runs: 406 to 1,687 s each on 8 vCPUs (AMD EPYC, Intel Xeon).", "r²SCAN+rVV10 single point (111 atoms): 1,558 s on 16 vCPUs (AMD EPYC).", "r²SCAN+rVV10 single point (111 atoms): 892 s on 8 vCPUs (Intel Xeon).", "rev-vdW-DF2 relaxation (111 atoms): 280 s on 8 vCPUs (Intel Xeon).", "rev-vdW-DF2 single point (111 atoms): 231 s on 8 vCPUs (Intel Xeon).", "vdW-DF2 relaxation (111 atoms): 414 s on 8 vCPUs (Intel Xeon).", "vdW-DF2 single point (111 atoms): 143 s on 16 vCPUs (Intel Xeon)."]}